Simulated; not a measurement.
{"formula": "TmAu3Al7", "space_group": "R-3c", "property": "phonon-limited electrical resistivity", "method": {"name": "Harmonic phonons and their coupling to the electrons by linear response in r²SCAN, without spin–orbit coupling, and then the Boltzmann equation, whose result our own script scales to the converged plasma energy", "program": "our DFT code", "known_error": "In our tests it gave 0.35 to 1.6 times the measured resistivities of 37 compounds, and typically 0.85 times, but no crystal in those tests has 4f moments."}, "notes": ["The mesh of phonons stands for a supercell 12 Å wide. The electrons' smearing of 0.4 eV, with which the phonons were calculated, can hide a weak charge-density wave. For the sums over the Fermi surface, the phonons and their coupling were interpolated onto a much denser mesh.", "The resistivity that is given without an axis is the inverse of the conductivity's mean over directions, the mean free path is a mean too, and the plasma energy a root mean square.", "The wire is a square one along the best of three directions at right angles, whose walls scatter every electron diffusely. Wires in other directions may differ: in our two tests on cubic metals, they gave up to 7% more in NiAl, and about twice as much in ReO₃.", "The 4f moments of Tm, which would scatter the carriers too, are left out. Spin–orbit coupling is left out, which may matter with Au.", "In our tests on 20 superconductors, λ in r²SCAN was typically 1.5 times the value inferred from experiment.", "The remaining notes are on the crystal's structure and ground state.", "Tm is calculated as trivalent, with its 4f electrons held in the core, so their moment and levels are left out. Its PAW file is pslibrary's, regenerated with an added f projector that was set by agreement with VASP.", "The ground state's values with spin–orbit coupling are our DFT code's without it, plus the changes that VASP finds in r²SCAN, since our DFT code can't add it with our PAW files that hold 4f electrons in the core."], "caution": "Some of these results are doubtful; see the notes after them.", "structure": {"cell": {"a": 8.026, "c": 20.908}, "sites": [["Tm", "6b", 0, 0, 0], ["Au", "18e", 0.3261, 0, 0.25], ["Al", "6a", 0, 0, 0.25], ["Al", "36f", 0.0099, 0.2052, 0.1372]], "relaxed_in": "r²SCAN", "starting_structure": "a measured one from the Crystallography Open Database"}, "values": {"resistivity_300K_microohm_cm": 18, "resistivity_by_axis_300K_microohm_cm": {"a": 14, "c": 42}, "resistivity_rise_300K_percent_per_K": 0.38, "resistivity_77K_microohm_cm": 2.5, "resistivity_of_8nm_wire_along_best_of_three_axes_300K_microohm_cm": 36, "current_weighted_mean_free_path_300K_nm": 16, "drude_lifetime_300K_fs": 21, "electronic_thermal_conductivity_by_wiedemann_franz_300K_W_per_m_K": 40, "plasma_energy_eV": 3.6, "plasma_energy_by_axis_eV": {"a": 4.1, "c": 2.4}, "root_mean_square_fermi_speed_1e6_m_per_s": 0.69, "states_of_both_spins_at_fermi_level_per_eV_per_atom": 0.19, "electron_phonon_coupling_lambda": 0.22, "transport_electron_phonon_coupling": 0.22, "phonon_energy_below_which_half_of_the_transport_coupling_lies_meV": 18, "phonon_energy_below_which_half_of_the_resistivity_at_77K_lies_meV": 11}, "ground_state": {"method": "r²SCAN", "program": "our DFT code", "energy_above_hull_meV_per_atom": 0, "magnetic_order_without_4f_moments": "none"}, "notes_on_the_results": {"notes": ["In μΩ cm, the resistivity is 1207 times the transport coupling, λ_tr, over the square of the plasma energy in eV, times 0.93 for how fully 300 K excites the phonons, and times 0.97 for the rest: the current favours the states that scatter least, and the bands change within kT of the Fermi level. The rise with temperature and the value at 77 K are by Ziman's formula, which at 77 K lay 10 to 80% above the full Boltzmann equation in our tests.", "The mean free path isn't scaled to the converged plasma energy, and its convergence with the mesh for the Fermi surface wasn't checked. With an eighth of the points on the mesh for the Fermi surface, the resistivity comes out within 1%, and the wire's differs by under 1%. The full mesh's density of states is within 3% of the converged one. The phonons' own mesh wasn't refined. At q = (0, 0, 1.5) and q = (0.5, 0, 0.5) in the reciprocal axes of the cell that is given, where a distortion would double the primitive cell, the phonons are merely interpolated, so an instability there could be missed."]}, "run_times": {"this_property": ["Our DFT code, r²SCAN single point (22 atoms, 3×3×3 k-mesh): 15 s on 4 vCPUs (Intel Xeon).", "Our DFT code, r²SCAN single point (22 atoms, 6×6×6 k-mesh): 9 s on 16 vCPUs (Intel Xeon).", "Our DFT code, r²SCAN relaxation (22 atoms, 100 k-points, 2 steps): 7 s on 16 vCPUs (AMD EPYC).", "Our DFT code, r²SCAN DFPT electron–phonon coupling with its ground state, Boltzmann resistivity and Eliashberg equations (22 atoms, 108 k-points, 4-point q-mesh, 2,048-point fine k- and q-mesh): 79 min on 60 vCPUs (Intel Xeon).", "Together these used 79 vCPU-hours."]}}